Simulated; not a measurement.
{"formula": "Ba2Mn2PuN6", "space_group": "R-3m", "property": "orbital make-up of the electronic states", "method": {"name": "r²SCAN, with Löwdin's projections of the states", "program": "our DFT code", "known_error": "In our tests on 61 crystals, our DFT code and VASP agreed within 0.05 eV on a centre and 1 point on a share nine times in ten, but another choice of orbitals often changes a share by 10 to 60% of itself, and typically moves a centre by 0.1 eV, or by 0.3 for an early metal's d and 0.7 for a metal's p."}, "notes": ["Our DFT code projects the states on free atoms' orbitals, made orthogonal by Löwdin's method, and our own script averages over energy, so counts and shares are approximate.", "A shell's centre is the mean energy of the middle 80% of its filled states, over all its element's atoms, and its marks are the means around their 10% and 90% points. Its count includes its share of the bonds, so a formally empty shell has one too.", "What a shell has below the lowest energy that is counted, as in the 2s bands of N, O and F, is left out, so its count can be short.", "Energies are from the Fermi level, and states are counted down to −12 eV, or −17 for Ba 5p. A shell may have gaps between its marks, so its centre is a mean and needn't be a level. Weight in a distant band can pull a mark far out, and the centre too.", "In reality the 5f states of Pu are much changed by spin–orbit coupling and by correlation, which are left out, so their figures are only a rough guide.", "Densities of states are of both spins, and are converged to about 5%, except beside narrow peaks and in dips. Those at the Fermi level are averaged over about 0.1 eV, so beside a steep edge they take in its tail.", "The rest of the states lies in shells that aren't named, such as most elements' outer s, or in no orbital, as between the atoms. Most metals' empty p shells aren't projected on, so their neighbours' counts and shares take in part of that weight.", "The empty d shell of Ba is projected on for the shares, and not for the counts.", "The d shells of Ba and Pu are wide enough to take in part of the neighbours' states, so their weight in the filled states and at the Fermi level can be too high.", "These states are calculated without spin–orbit coupling, which would split Ba 5p.", "The remaining notes are on the crystal's structure and ground state.", "A partly filled 5f shell has several states in r²SCAN, and a calculation can end in one that is up to 0.1 eV per atom above the lowest, with another gap and another ranking of the magnetic orders. In our tests, r²SCAN's volumes for metals with moments on plutonium ran from 6% too small to 10% too large.", "The ground state's moments on plutonium are the spins alone, without the orbital moments that spin–orbit coupling brings. The real moments on plutonium, and their order, may be quite different, and in many such metals they vanish.", "DFT can miss strong correlation in the 5f bands of plutonium, so the real states at the Fermi level may be quite different.", "r²SCAN can give a metal moments that are too large, or that the real one lacks, and can choose the wrong order."], "caution": "The crystal's structure or ground state is in some doubt; see the notes after the results.", "structure": {"cell": {"a": 5.97, "c": 17.136}, "sites": [["Ba", "6c", 0, 0, 0.2298], ["Mn", "6c", 0, 0, 0.431], ["Pu", "3a", 0, 0, 0], ["N", "18h", 0.1597, 0.8403, 0.5894]], "relaxed_in": "r²SCAN", "starting_structure": "a calculated one from the Alexandria database"}, "values": {"filled_shells": {"Ba 5p": {"electrons_per_atom": 5.9, "centre_eV": -12.97, "lower_mark_eV": -13.9, "upper_mark_eV": -12.4}, "Mn 3d": {"electrons_per_atom": 5.2, "centre_eV": -4.0, "lower_mark_eV": -5.3, "upper_mark_eV": -1.5}, "Pu 6d": {"electrons_per_atom": 1.8, "centre_eV": -3.92, "lower_mark_eV": -5.3, "upper_mark_eV": -1.3}, "Pu 5f": {"electrons_per_atom": 5.1, "centre_eV": -1.26, "lower_mark_eV": -3.5, "upper_mark_eV": -0.4}, "N 2p": {"electrons_per_atom": 4.0, "centre_eV": -3.48, "lower_mark_eV": -5.1, "upper_mark_eV": -1.8}}, "states_at_the_fermi_level_per_eV_per_atom": 0.12, "mean_states_per_eV_per_atom_in_ranges_from_the_fermi_level": {"−1.5 to 0 eV": 0.37, "−0.3 to 0 eV": 0.14, "0 to 0.3 eV": 0.081, "0 to 1.5 eV": 0.55}, "shares_at_the_fermi_level_percent": {"Pu 5f": 48, "Mn 3d": 24, "N 2p": 14, "Ba 5d": 5, "Pu 6d": 3, "the rest": 6}, "states_at_the_fermi_level_per_eV_per_atom_of_its_element": {"Ba 5d": 0.035, "Mn 3d": 0.16, "Pu 6d": 0.036, "Pu 5f": 0.63, "N 2p": 0.031}}, "ground_state": {"method": "r²SCAN", "program": "our DFT code", "energy_above_hull_meV_per_atom": 67, "magnetic_order": "antiferromagnetic"}, "notes_on_the_results": {"notes": ["Within 1.5 eV of the Fermi level the density of states, per eV and atom and averaged over about 0.1 eV, is highest (1.04) at −0.50 eV. It stays above half of that from −0.62 to −0.38 eV. Within 1.5 eV of the Fermi level it is lowest (0.060) at −1.30 eV.", "The remaining notes are on the crystal's structure and ground state.", "The Mn ions lie on a symmetry axis and, by a rough count from the net moment, may have their d level partly filled, and no run started from a Jahn–Teller distortion that alternates from ion to ion. So r²SCAN could have missed a gap that needs such a distortion, or an order of the orbitals or charges.", "The ground state's bands, in r²SCAN, touch or overlap only slightly, and that functional can close a real gap.", "Spin–orbit coupling takes the ground state's density of states at the Fermi level from 0.12 to 0.17 per eV per atom."]}, "run_times": {"this_property": ["Our DFT code, r²SCAN single point with density of states, 2 runs (22 atoms, 7×7×7 k-mesh, 13×13×13 k-mesh for the density of states, spin-polarised): 4.8 to 6.6 min each on 16 vCPUs (Intel Xeon).", "Of these, the runs added for the analysis of the shells (methods run: r²SCAN) used 76 vCPU-minutes.", "Of these, the runs added for the analysis of the Fermi level (methods run: r²SCAN) used 1.8 vCPU-hours.", "A calculation may also rest on runs that weren't added for it."]}}